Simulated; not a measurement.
{"formula": "La4FeRu3As4O4", "space_group": "P-42m", "property": "orbital make-up of the electronic states", "method": {"name": "r²SCAN, with Löwdin's projections of the states", "program": "our DFT code", "known_error": "In our tests on 61 crystals, our DFT code and VASP agreed within 0.05 eV on a centre and 1 point on a share nine times in ten, but another choice of orbitals often changes a share by 10 to 60% of itself, and typically moves a centre by 0.1 eV, or by 0.3 for an early metal's d and 0.7 for a metal's p."}, "notes": ["Our DFT code projects the states on free atoms' orbitals, made orthogonal by Löwdin's method, and our own script averages over energy, so counts and shares are approximate.", "A shell's centre is the mean energy of the middle 80% of its filled states, over all its element's atoms, and its marks are the means around their 10% and 90% points. Its count includes its share of the bonds, so a formally empty shell has one too.", "What a shell has below the lowest energy that is counted, as in the 2s bands of N, O and F, is left out, so its count can be short.", "Energies are from the Fermi level, and states are counted down to −12 eV, or −17 for As 4s. A shell may have gaps between its marks, so its centre is a mean and needn't be a level. Weight in a distant band can pull a mark far out, and the centre too.", "Densities of states are of both spins, and are converged to about 5%, except beside narrow peaks and in dips. Those at the Fermi level are averaged over about 0.1 eV, so beside a steep edge they take in its tail.", "The rest of the states lies in shells that aren't named, such as most elements' outer s, or in no orbital, as between the atoms. Most metals' empty p shells aren't projected on, so their neighbours' counts and shares take in part of that weight.", "The d shell of La is wide enough to take in part of the neighbours' states, so its weight in the filled states and at the Fermi level can be too high.", "The f shell of La is empty in the free atom, so its count is mixed in from other states, and its weight in the filled states and at the Fermi level depends much on the projection.", "The remaining notes are on the crystal's structure and ground state.", "r²SCAN can give a metal moments that are too large, or that the real one lacks, and can choose the wrong order."], "caution": "The crystal's structure or ground state is in some doubt; see the notes after the results.", "values": {"filled_shells": {"La 5d": {"electrons_per_atom": 1.4, "centre_eV": -4.33, "lower_mark_eV": -6.1, "upper_mark_eV": -1.8}, "La 4f": {"electrons_per_atom": 0.2, "centre_eV": -3.49, "lower_mark_eV": -4.8, "upper_mark_eV": -1.1}, "Fe 3d": {"electrons_per_atom": 6.8, "centre_eV": -2.59, "lower_mark_eV": -4.6, "upper_mark_eV": -0.6}, "Ru 4d": {"electrons_per_atom": 7.4, "centre_eV": -2.61, "lower_mark_eV": -5.1, "upper_mark_eV": -0.7}, "As 4s": {"electrons_per_atom": 1.6, "centre_eV": -11.77, "lower_mark_eV": -12.3, "upper_mark_eV": -8.2}, "As 4p": {"electrons_per_atom": 3.5, "centre_eV": -3.96, "lower_mark_eV": -5.5, "upper_mark_eV": -1.6}, "O 2p": {"electrons_per_atom": 4.7, "centre_eV": -4.17, "lower_mark_eV": -5.0, "upper_mark_eV": -3.2}}, "states_at_the_fermi_level_per_eV_per_atom": 0.16, "mean_states_per_eV_per_atom_in_ranges_from_the_fermi_level": {"−1.5 to 0 eV": 0.49, "−0.3 to 0 eV": 0.18, "0 to 0.3 eV": 0.23, "0 to 1.5 eV": 0.41}, "shares_at_the_fermi_level_percent": {"Ru 4d": 46, "Fe 3d": 18, "As 4p": 17, "La 5d": 9, "La 4f": 2, "O 2p": 2, "the rest": 6}, "states_at_the_fermi_level_per_eV_per_atom_of_its_element": {"La 5d": 0.056, "La 4f": 0.015, "Fe 3d": 0.47, "Ru 4d": 0.4, "As 4s": 0.002, "As 4p": 0.11, "O 2p": 0.012}}, "structure": {"cell": {"a": 5.779, "c": 8.699}, "sites": [["La", "4n", 0.2504, 0.2504, 0.3602], ["Fe", "1a", 0, 0, 0], ["Ru", "1d", 0.5, 0.5, 0], ["Ru", "2e", 0.5, 0, 0], ["As", "4n", 0.252, 0.252, 0.8494], ["O", "1b", 0.5, 0.5, 0.5], ["O", "1c", 0, 0, 0.5], ["O", "2f", 0.5, 0, 0.5]], "relaxed_in": "r²SCAN", "starting_structure": "a calculated one from the Materials Project"}, "ground_state": {"method": "r²SCAN", "program": "our DFT code", "energy_above_hull_meV_per_atom": 29, "magnetic_order": "ferromagnetic", "kind_of_order_is_decided_in_this_method": false}, "notes_on_the_results": {"notes": ["Within 1.5 eV of the Fermi level the density of states, per eV and atom and averaged over about 0.1 eV, is highest (0.86) at −1.40 eV. It stays above half of that from −1.53 to −0.43 eV, which reaches beyond those 1.5 eV. Within 1.5 eV of the Fermi level it is lowest (0.16) at −0.05 eV.", "The remaining notes are on the crystal's structure and ground state.", "Another structure of this formula, one from the Materials Project in space group P-4m2, lies 8 meV per atom below the crystal.", "The magnetic order is undecided, since the lowest states are too close to rank with confidence."]}, "run_times": {"this_property": ["Our DFT code, r²SCAN single point with density of states (16 atoms, 144 k-points, 1,152-point k-mesh for the density of states, spin-polarised): 2.7 min on 16 vCPUs (AMD EPYC)."]}}